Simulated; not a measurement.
{"formula": "RhAs3", "space_group": "Im-3", "property": "electric field gradients and quadrupole couplings", "method": {"name": "r²SCAN", "program": "dft", "known_error": "In our tests on 74 crystals, 83 quadrupole couplings of various elements lay typically 10% from the measured ones, and within 25% four times in five, though small ones can be far off."}, "notes": ["The gradients are for atoms at rest. Vzz is the tensor's principal value of largest size. A coupling is the size of eQVzz/h, for the isotope's tabulated quadrupole moment Q (Stone, IAEA, INDC(NDS)-0833, 2021)."], "caution": "Some of these results are doubtful; see the notes after them.", "values": {"sites": {"Rh": {"Vzz_1e21_V_per_m2": -2.41, "asymmetry": 0.0}, "As": {"Vzz_1e21_V_per_m2": -14.1, "asymmetry": 0.64, "Vzz_axis": "along ⟨100⟩", "isotope": "75As", "quadrupole_coupling_size_MHz": 106, "highest_NQR_line_MHz": 56.5}}}, "structure": {"cell": {"a": 8.499}, "sites": [["Rh", "8c", 0.25, 0.25, 0.25], ["As", "24g", 0, 0.1457, 0.3485]], "relaxed_in": "r²SCAN", "starting_structure": "a measured one from the Crystallography Open Database"}, "ground_state": {"method": "r²SCAN", "program": "dft", "energy_above_hull_meV_per_atom": 0, "magnetic_order": "none"}, "notes_on_the_results": {"notes": ["By Löwdin's projections, As's p orbital along the axis of Vzz holds 1.25 electrons, and the two across it 1.04 each on average. These counts move charge from anions to cations, so they compare only between sites with like neighbours, and to about 0.03 electron. In our tests such counts followed large changes of a gradient, but not always those of about 10%.", "At Rh, a coarser mesh of k-points may change the gradient by up to a quarter, or by 0.04 × 10²¹ V/m² where it is small.", "The remaining notes are on the crystal's structure and ground state.", "The ground state's bands, in r²SCAN, touch or overlap only slightly, and that functional can close a real gap."]}, "run_times": {"this_property": ["r²SCAN single point with electric field gradients (16 atoms, 9×9×9 k-mesh): 10 s on 16 vCPUs (AMD EPYC).", "r²SCAN single point with electric field gradients (16 atoms, 256 k-points): 15 s on 4 vCPUs (AMD EPYC).", "r²SCAN single point (16 atoms, 256 k-points): 24 s on 4 vCPUs (AMD EPYC).", "Together these used 5.3 vCPU-minutes."]}}